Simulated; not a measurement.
{"formula": "Fe3Ga4", "space_group": "C2/m", "property": "relaxed structure and formation energy", "method": {"name": "r²SCAN", "program": "dft", "known_error": "On magnetic metals in our tests, it missed measured formation enthalpies by 0.08 eV per atom and volumes by 2% on average."}, "notes": ["A learned potential took the relaxation's first steps, and DFT finished it. No distortion of lower symmetry was looked for, except any that an order of spins or orbitals brings, so the crystal may be unstable against one.", "The hull is built from a list of measured and predicted phases of these elements, in the same method. Most of those were relaxed by a learned potential and then loosely by DFT, which in a few left the potential's cell as it was.", "In our tests the cohesive energies of 22 transition metals missed by 0.4 eV per atom on average, and a compound carries its elements' errors in proportion.", "The states at the Fermi level are averaged over about 0.1 eV.", "A label such as Fe1 counts that element's sites, in the structure's order.", "The formation energy is relative to ferromagnetic bcc Fe and α-Ga.", "Our list of phases has no other structure of this formula, so none was compared.", "r²SCAN puts the magnetic metals Cr, Fe and Co too low in energy beside many of their compounds, so one that has been made can seem unstable, most of all where that element is among its competing phases. In our tests, the formation energies of CoSb, Co₂P, Zr₂Co, HfCo₂, FeGe, FeSi and Cr₃Si lay about 0.1 to 0.2 eV per atom above measured ones, but those of Pt's alloys with Cr or Fe (CrPt₃, FePt, FePt₃ and Fe₃Pt) lay about as far below.", "r²SCAN can give a metal moments that are too large, or that the real one lacks, and can choose the wrong order."], "values": {"formation_energy_eV_per_atom": -0.113, "energy_above_hull_meV_per_atom": 0, "cohesive_energy_eV_per_atom": 3.73, "band_gap_eV": 0.0, "states_at_fermi_level_per_eV_per_atom": 0.35, "unenhanced_sommerfeld_coefficient_mJ_per_K2_per_mol_of_atoms": 0.83, "density_g_per_cm3": 7.73, "volume_Å3_per_atom": 13.7, "magnetic_order": "antiferromagnetic", "kind_of_order_is_decided_in_this_method": true, "net_moment_μB_per_formula_unit": 0.0, "dimensions_of_bonding": 3, "is_polar": false, "nearest_neighbours_Å": {"Fe–Ga": 2.44, "Fe–Fe": 2.55}, "neighbours": {"Fe1": "4 Fe at 2.57 Å and 8 Ga (2 at 2.58, 2 at 2.63 and 4 at 2.64 Å)", "Fe2": "8 Ga at 2.48 to 2.67 Å and 3 Fe (2 at 2.55 and 1 at 2.81 Å)", "Fe3": "7 Ga at 2.44 to 2.51 Å and 3 Fe (2 at 2.72 and 1 at 2.81 Å)", "Fe4": "7 Ga at 2.46 to 2.57 Å and 4 Fe at 2.55 to 2.90 Å", "Ga1": "5 Fe at 2.48 to 2.67 Å and 5 Ga (1 at 2.73, 2 at 2.90 and 2 at 2.92 Å)", "Ga2": "6 Fe at 2.44 to 2.58 Å and 6 Ga (2 at 2.90, 2 at 2.93 and 2 at 3.13 Å)", "Ga3": "6 Fe at 2.46 to 2.64 Å and 7 Ga at 2.73 to 3.10 Å", "Ga4": "5 Fe at 2.48 to 2.64 Å and 7 Ga at 2.59 to 3.13 Å"}, "lowest_mixture_of_other_formulas": [{"formula": "FeGa3", "space_group": "P4_2/mnm", "share_of_atoms": 0.643, "formation_energy_eV_per_atom": -0.103, "structure_is_from": "the Materials Project"}, {"formula": "Fe3Ga", "space_group": "Pm-3m", "share_of_atoms": 0.357, "formation_energy_eV_per_atom": -0.126, "structure_is_from": "the Materials Project"}], "energy_above_that_mixture_meV_per_atom": -1}, "measured": ["Measured at an unlisted temperature: a = 10.091 Å, b = 7.666 Å, c = 7.866 Å and β = 106.66° (Philippe et al., Acta Crystallographica B 31, 477, 1975; COD 2106579). The relaxed volume is 1.3% smaller. In the measured cell, the relaxed fractional coordinates put every atom within 0.05 Å of its measured place.", "The measured magnetic order is ferromagnetic (quoted by Wilfong et al., arXiv:2110.10648, 2021).", "The measured net moment is 4.5 μB per formula unit, at a low temperature, from the saturation magnetisation, on a single crystal (Mendez et al., arXiv:1410.2538, 2014).", "The measured Curie temperature is 420 K, into a ferromagnetic phase that lasts down to 360 K, from the magnetisation, on a polycrystal (Wilfong et al., arXiv:2110.10648, 2021).", "The measured Sommerfeld coefficient is 25.6 mJ/K² per mole of formula units, at low temperatures, from the heat capacity, on single crystals (Moura et al., Scientific Reports, 2016).", "A real order can be non-collinear, or repeat over a longer distance than any of the few arrangements that are calculated.", "A measured moment includes the orbital part, which a calculation without spin–orbit coupling leaves out.", "Measured: Sommerfeld coefficient 3.66 mJ/(K² mol of atoms) (at low temperatures, from the heat capacity, on single crystals).", "Measured: band gap 0 eV (metallic, no gap).", "Measured: density 7.58 g/cm³ (Fe3Ga4 type, monoclinic, direct density measurement).", "Measured: net moment 0.643 μB/atom (at a low temperature, from the saturation magnetisation, on a single crystal).", "Measured: volume 13.88 Å³/atom (diffraction)."], "structure": {"cell": {"a": 10.075, "b": 7.624, "c": 7.806, "beta": 106.38}, "sites": [["Fe", "2a", 0, 0, 0], ["Fe", "4i", 0.2212, 0, 0.6398], ["Fe", "4i", 0.4914, 0, 0.3056], ["Fe", "8j", 0.136, 0.2019, 0.8473], ["Ga", "4i", 0.0406, 0, 0.3476], ["Ga", "4i", 0.2664, 0, 0.0807], ["Ga", "8j", 0.1086, 0.2965, 0.1514], ["Ga", "8j", 0.1467, 0.3159, 0.5465]], "relaxed_in": "r²SCAN", "before_relaxation": {"source": "a measured one from the Crystallography Open Database", "space_group": "C2/m", "cell": {"a": 10.091, "b": 7.666, "c": 7.866, "beta": 106.66}, "sites": [["Fe", "2a", 0, 0, 0], ["Fe", "4i", 0.2237, 0, 0.6374], ["Fe", "4i", 0.4954, 0, 0.3106], ["Fe", "8j", 0.1358, 0.2016, 0.8479], ["Ga", "4i", 0.0419, 0, 0.3482], ["Ga", "4i", 0.2689, 0, 0.0844], ["Ga", "8j", 0.1082, 0.2966, 0.1509], ["Ga", "8j", 0.148, 0.3143, 0.5499]]}}, "run_times": {"relaxation_and_ground_state": ["The learned potential PET-OMat, first guess at the structure, which DFT may not use (21 atoms): 8 s on 4 vCPUs (Intel Xeon).", "r²SCAN single point, 57 runs: from 31 s (21 atoms, 45 k-points, spin-polarised) to 5.2 min (42 atoms, 192 k-points, spin-polarised) on 16 vCPUs, summing to 2.0 h.", "r²SCAN single point, 5 runs (spin-polarised, light settings): from 60 s to 13 min (both of those: 42 atoms, 96 k-points) on 32 vCPUs, summing to 28 min.", "r²SCAN relaxation, 4 runs (spin-polarised): from 5.1 min (21 atoms, 144 k-points, 6 steps) to 25 min (42 atoms, 72 k-points, 8 steps) on 16 vCPUs, summing to 69 min.", "r²SCAN single point, with its SCF unconverged, 3 runs (spin-polarised, light settings): from 4.8 min (21 atoms, 175 k-points) to 6.5 min (42 atoms, 96 k-points) on 16 vCPUs, summing to 16 min.", "r²SCAN single point with band energies (42 atoms, 192 k-points, bands at 141 k-points, spin-polarised): 6.7 min on 16 vCPUs (AMD EPYC).", "Together these used 71 vCPU-hours."]}}